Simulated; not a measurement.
{"formula": "KF", "space_group": "Fm-3m", "property": "a first look at the phonon spectrum and its stability", "method": {"name": "harmonic phonons in a learned potential, starting from the crystal as relaxed in r²SCAN", "program": "the learned potential PET-OMAD", "settings": {"potential": "PET-OMAD"}, "run_in": "PET-OMAD", "by_quantity": ["standard entropy: PET-OMAD, harmonic, on a structure that the potential relaxed and DFT didn't, at 298 K", "heat capacity: PET-OMAD, harmonic, at constant volume, on a structure that the potential relaxed and DFT didn't, at 298 K", "highest phonon at Γ without LO–TO splitting: PET-OMAD, harmonic, on a structure that the potential relaxed and DFT didn't"], "in_general": "The potential, and not DFT, relaxes the crystal. Force constants come from moving each atom in a supercell. A potential has no electric fields or spins, so the LO–TO splitting is missing. In PET-MAD, 14 of 217 non-magnetic crystals known at room temperature have imaginary modes, and nine in ten of the stable ones' entropies lie within 8% of measured ones (CRC Handbook; Robie and Hemingway, 1995). The potential gives the forces, and no DFT is run. Our own scripts relax the crystal, and find the force constants and frequencies at the calculated wavevectors. phonopy interpolates, and the scripts sum over its modes."}, "notes": ["Dispersion: every mode's frequency in cm⁻¹ along three lines from Γ, in the reciprocal axes of the conventional cell, up to the wave that doubles the primitive cell. A point with * is interpolated."], "structure": {"cell": {"a": 5.318}, "sites": [["K", "4a", 0, 0, 0], ["F", "4b", 0.5, 0.5, 0.5]], "relaxed_in": "r²SCAN", "starting_structure": "a measured one from the Crystallography Open Database"}, "values": {"has_no_imaginary_phonon_by_a_learned_potential": true, "lowest_optical_phonon_at_Γ_(negative_if_imaginary)_by_a_learned_potential_in_cm⁻¹": 174, "highest_phonon_at_Γ_without_the_LO_shift_by_a_learned_potential_in_cm⁻¹": 174, "lowest_phonon_among_the_waves_that_double_the_cell_(negative_if_imaginary)_by_a_learned_potential_in_cm⁻¹": 88, "most_imaginary_phonon_(negative_or_0_if_there_is_none)_by_a_learned_potential_in_cm⁻¹": 0, "top_of_the_phonon_spectrum_by_a_learned_potential_in_cm⁻¹": 298, "mean_phonon_frequency_by_a_learned_potential_in_cm⁻¹": 155, "ratio_of_the_lowest_phonon_gap's_upper_edge_to_its_lower_(1_if_there_is_no_gap)_by_a_learned_potential": 1, "zero-point_energy_by_a_learned_potential_in_meV_per_atom": 28.9, "vibrational_entropy_at_298_K_by_a_learned_potential_in_J/(K·mol_of_atoms)": 34.4, "harmonic_heat_capacity_at_298_K_by_a_learned_potential_in_J/(K·mol_of_atoms)": 23.7}, "notes_on_the_results": {"notes": ["Harmonic phonons in the learned potential PET-OMAD, which learned PBEsol, from moving each atom in a supercell at least 18 Å across. The potential itself relaxed the crystal, to 18.77 Å³ per atom, and every value here is for that structure, which DFT didn't relax. The potential has no electric fields, so a polar insulator's LO–TO splitting is missing, and the top of its spectrum may be too low.", "Stability: no mode is imaginary at the wavevectors that were calculated, and the interpolation finds none between them, though it can miss a weak instability to a uniform strain.", "At Γ the optical modes are at 174 (×3) cm⁻¹. The whole spectrum's top is 298 cm⁻¹.", "On the zone's boundary, where a wave doubles the cell, the lowest mode at each point is 88 cm⁻¹ at X and 107 cm⁻¹ at L. The softest has 73% of its kinetic energy on K and 27% on F, and moves the atoms mostly across the wavevector. K moves furthest.", "The spectrum has no gap wider than 6 cm⁻¹.", "The mean frequency is 155 cm⁻¹. By element it is 129 for K and 181 for F. At 298 K the root-mean-square displacement along one axis is 0.128 Å for K and 0.132 Å for F.", "The zero-point energy is 28.9 meV per atom, and the vibrational free energy, with it, is −25 meV per atom at 298 K, −162 at 600 K and −403 at 1000 K. At 298 K the entropy is 34.4 and the heat capacity at constant volume 23.7 J/(K·mol of atoms), which is 95% of 3R. These leave out anharmonicity, thermal expansion and any part of the electrons or spins.", "Along (ζ, 0, 0), ζ = 0: 0 (×3), 174 (×3); ζ = 1/4*: 45 (×2), 72, 180 (×2), 254; ζ = 1/2: 64 (×2), 133, 178 (×2), 259; ζ = 3/4*: 82 (×2), 161, 179 (×2), 211; ζ = 1: 88 (×2), 158, 182 (×2), 195.", "Along (ζ, ζ, 0), ζ = 0: as above; ζ = 1/4: 52, 66, 94, 169, 176, 294; ζ = 1/2: 104, 106, 154, 164, 183, 244; ζ = 3/4: 101, 137, 144, 174, 190, 199; ζ = 1: 88 (×2), 158, 182 (×2), 195.", "Along (ζ, ζ, ζ), ζ = 0: as above; ζ = 1/8*: 43 (×2), 59, 175 (×2), 252; ζ = 1/4*: 75 (×2), 107, 173 (×2), 298; ζ = 3/8*: 98 (×2), 164, 167 (×2), 263; ζ = 1/2: 107 (×2), 165 (×2), 186, 249."]}, "run_times": {"this_calculation": ["The learned potential PET-OMAD, relaxation, and finite-displacement phonons in a supercell (256 atoms, 12 displacements): 13 s on 4 vCPUs (AMD EPYC).", "phonopy, phonon spectrum and thermal properties from given force constants (2 atoms): 2 s on 4 vCPUs (AMD EPYC).", "phonopy, phonon dispersion from given force constants (2 atoms): 2 s on 4 vCPUs (AMD EPYC).", "Together these used 68 vCPU-seconds."]}}